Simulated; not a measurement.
{"formula": "C18H26N4O10S2", "space_group": "P-1", "property": "band gap", "method": {"name": "HSE06, without phonons or spin–orbit coupling, but for the values that name the coupling", "program": "dft", "known_error": ""}, "notes": ["HSE06's band edges were sought on its k-mesh, at points where the ground state's bands lie at or near their edges, and where its own levels pointed to a narrower gap. So a place that symmetry doesn't fix is usually taken from those bands, and is only rough.", "Coordinates of k are in the reciprocal axes of the conventional cell."], "structure": {"cell": {"a": 6.974, "b": 8.607, "c": 9.415, "alpha": 80.2, "beta": 88.1, "gamma": 71.31}, "sites": [["C", "2i", 0.0663, 0.3346, 0.4815], ["C", "2i", 0.1212, 0.6595, 1.0037], ["C", "2i", 0.1336, 0.5685, 0.5546], ["C", "2i", 0.1491, 0.5559, 0.1343], ["C", "2i", 0.1988, 0.4026, 0.5352], ["C", "2i", 0.2205, 0.5999, 0.8813], ["C", "2i", 0.2733, 0.6438, 0.6169], ["C", "2i", 0.2758, 0.3894, 0.1475], ["C", "2i", 0.3689, 0.3351, 0.0273], ["H", "2i", 0.0233, 0.7875, 0.9902], ["H", "2i", 0.0724, 0.6026, 0.2279], ["H", "2i", 0.1188, 0.2049, 0.4677], ["H", "2i", 0.0956, 0.8135, 0.7451], ["H", "2i", 0.1257, 0.0784, 0.7573], ["H", "2i", 0.2513, 0.044, 0.9009], ["H", "2i", 0.28, 0.7543, 0.5433], ["H", "2i", 0.2988, 0.3045, 0.2487], ["H", "2i", 0.3533, 0.3259, 0.5642], ["H", "2i", 0.4233, 0.389, 0.8149], ["H", "2i", 0.4274, 0.5568, 0.6308], ["H", "2i", 0.4682, 0.21, 0.0247], ["H", "2i", 0.4467, 0.0344, 0.7244], ["O", "2i", 0.0817, 0.972, 0.3063], ["O", "2i", 0.2446, 0.0923, 0.799], ["O", "2i", 0.2793, 0.9745, 0.0879], ["O", "2i", 0.3753, 0.7343, 0.2794], ["O", "2i", 0.4111, -0.0028, 0.3179], ["N", "2i", 0.2018, 0.6986, 0.7532], ["N", "2i", 0.3406, 0.4389, 0.8985], ["S", "2i", 0.2813, 0.9143, 0.2426]], "relaxed_in": "r²SCAN+rVV10", "starting_structure": "a measured one from the Crystallography Open Database"}, "values": {"band_gap_eV": 3.98, "gap_type": "indirect", "valence_top_at": "zone-boundary point k = (0, 0.5, 0)", "conduction_bottom_at": "zone-boundary point k = (0, 0.5, 0.5)", "least_direct_gap_eV": 4.05, "least_direct_gap_at": "near k = (0, 0.45, −0.29)", "band_gap_with_spin_orbit_eV": 3.98}, "ground_state": {"method": "r²SCAN+rVV10", "program": "dft", "energy_above_hull_meV_per_atom": 157, "band_gap_eV": 3.19, "magnetic_order": "none"}, "notes_on_the_results": {"notes": ["Spin–orbit coupling doesn't change the gap in r²SCAN on this structure, and so is taken not to change HSE06's.", "The remaining notes are on the crystal's structure and ground state.", "Its volume ends 8% smaller than in the measured structure from which it began. The calculation leaves out thermal and zero-point expansion."]}, "run_times": {"this_property": ["HSE06 single point with band energies (60 atoms, 12 k-points, bands at 7 k-points): 39 s on 16 vCPUs (Intel Xeon).", "r²SCAN single point, 2 runs (60 atoms): 5 s (24 k-points) and 24 s (80 k-points) on 16 vCPUs.", "r²SCAN single point with band energies, 3 runs (60 atoms, 24 k-points): from 8 s (bands at 29 k-points) to 41 s (bands at 84 k-points) on 16 vCPUs, summing to 68 s.", "r²SCAN+SOC single point with band energies (60 atoms, 24 k-points, with a search for the band edges over many further k-points): 23 s on 16 vCPUs (AMD EPYC).", "Together these used 42 vCPU-minutes.", "Of these, the runs added for a study of the band edges with spin–orbit coupling (methods run: r²SCAN, r²SCAN+SOC) used 32 vCPU-minutes.", "A calculation may also rest on runs that weren't added for it."]}}